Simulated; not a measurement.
{"formula": "CuRuO4", "space_group": "P2_1/c", "property": "magnetic ground state among collinear orders", "method": {"name": "r²SCAN", "program": "dft", "known_error": "On oxides and halides that come out as metals without a U in our tests, it told rightly whether a magnet has a net moment or is an antiferromagnet in 25 of 44, and gave moments to 32 of 38 that have no magnetic order. Its competing phases and elements may have used one too. Put on one zero, their energies agreed within 0.13 meV per atom in nine of ten, but about one magnetic run in fifty ended in another state."}, "notes": ["The moments are spins alone, and a site's is that within a sphere whose radius is about 0.4 of its atom's shortest bond. That holds only a third to three quarters of a 4d or 5d ion's spin.", "A label such as O1 counts that element's sites, in the structure's order.", "r²SCAN binds monovalent Cu in oxides too weakly against divalent Cu and the metal, by about 0.1 eV for each Cu atom in our test against measurement. So it makes Cu₂O unstable against CuO and Cu, though the real one is stable.", "Without a U, r²SCAN can turn an insulating oxide or halide with moments into a metal.", "r²SCAN can give a metal moments that are too large, or that the real one lacks, and can choose the wrong order."], "caution": "Some of these results are doubtful; see the notes after them.", "structure": {"cell": {"a": 5.359, "b": 4.486, "c": 5.472, "beta": 112.73}, "sites": [["Cu", "2a", 0, 0, 0], ["Ru", "2d", 0.5, 0, 0.5], ["O", "4e", 0.1629, 0.194, 0.3581], ["O", "4e", 0.3492, 0.7085, 0.6607]], "relaxed_in": "r²SCAN", "starting_structure": "a calculated one from the Alexandria database"}, "values": {"magnetic_order": "antiferromagnetic", "kind_of_order_is_decided_in_this_method": true, "net_moment_μB_per_formula_unit": 0.0, "site_moments_μB": {"Cu": [0.74, -0.74], "Ru": [0.76, -0.76], "O1": [0.12, -0.12], "O2": [0.14, -0.14]}, "list_of_orders": [{"order": "the ground state's order (spins opposed in none of the Cu–Ru pairs at 3.00 Å, all at 3.49 Å, all of the Cu–Cu pairs at 3.54 Å and all of the Ru–Ru pairs at 3.54 Å)", "energy_meV_per_magnetic_atom": -40}, {"order": "spins opposed in half of the Cu–Cu pairs at 3.54 Å (0.1 μB on Ru)", "energy_meV_per_magnetic_atom": -11.6}, {"order": "parallel spins (0.1 μB on Ru)", "energy_meV_per_magnetic_atom": 0}]}, "ground_state": {"method": "r²SCAN", "program": "dft", "energy_above_hull_meV_per_atom": 36}, "notes_on_the_results": {"notes": ["By their coarse meshes of k-points, the list's energies can be several meV off.", "Spins are parallel out to 3.00 Å, and opposed in all of the Cu–Ru pairs at 3.49 Å and in all of the Cu–Cu pairs at 3.54 Å. The spins form alternating (1 0 −1) layers, 2.3 Å apart.", "This is the lowest state found from 27 collinear starts. The list's distances and energies, per Cu or Ru atom, are from rougher runs with fewer k-points, on one structure close to the final one. With the two compared states relaxed and with the full k-points, this state lies 30 meV per Cu or Ru atom below parallel spins. The list leaves out further states, from +9.6 up.", "Parallel spins gain 5.4 meV per Cu or Ru atom when they are relaxed from the opposed order's symmetrised structure and larger moments. That shifts atoms by up to 0.15 Å, and the gain includes any tilts or other moves that come with it. The comparison of the orders is with that state.", "The ground state leaves out spin–orbit coupling, which is strong on Ru, and can change or remove the moments, and with them the order and any gap."]}}